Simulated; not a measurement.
{"formula": "K2S2O6", "space_group": "P321", "property": "elastic stiffness", "method": {"name": "r²SCAN, from the stresses under strains of about 1% with the atoms relaxed, at 0 K", "program": "dft", "known_error": "In our tests of r²SCAN on semiconductors and insulators without moments, the bulk modulus was typically 6% from the measured one (167 crystals), and the shear modulus 4%, mostly too high (57)."}, "notes": ["The constants are the independent ones, in Voigt's notation, with x along a and y in the plane of a and b.", "The first three moduli are a polycrystal's, as Hill's means of Reuss's and Voigt's bounds, and they give the sound speeds and the Debye temperature. The hydrostatic bulk modulus is a single crystal's, in the limit of zero pressure. The minimum conductivity is Cahill's estimate of what vibrations alone would carry in the same solid fully disordered, at high temperature, and isn't the crystal's.", "An elastically stable crystal can still have unstable vibrations.", "The remaining notes are on the crystal's structure and ground state.", "The gap in r²SCAN is typically 20 to 30% too narrow, by our tests."], "caution": "The crystal's structure or ground state is in some doubt; see the notes after the results.", "structure": {"cell": {"a": 9.763, "c": 6.31}, "sites": [["K", "3e", 0.2903, 0, 0], ["K", "3f", 0.616, 0, 0.5], ["S", "2c", 0, 0, 0.3263], ["S", "2d", "1/3", "2/3", 0.1057], ["S", "2d", "1/3", "2/3", 0.7623], ["O", "6g", 0.0259, 0.8703, 0.2658], ["O", "6g", 0.1672, 0.6011, 0.1615], ["O", "6g", 0.3015, 0.7928, 0.7018]], "relaxed_in": "r²SCAN", "starting_structure": "a calculated one from the Materials Project"}, "values": {"bulk_modulus_GPa": 15.1, "shear_modulus_GPa": 10.0, "young_modulus_GPa": 24.6, "poisson_ratio": 0.23, "elastically_stable": true, "elastic_constants_GPa": {"C11": 26.0, "C12": 10.4, "C13": 8.7, "C33": 27.9, "C44": 13.2, "C14": -0.6}, "density_g_per_cm3": 2.28, "hydrostatic_bulk_modulus_GPa": 15.1, "bulk_modulus_bounds_GPa": [15.1, 15.1], "shear_modulus_bounds_GPa": [9.7, 10.3], "universal_anisotropy_index": 0.3, "bulk_over_shear_modulus": 1.5, "young_moduli_along_x_y_z_GPa": [20.7, 20.7, 23.7], "linear_compressibilities_along_x_y_z_per_TPa": [22.2, 22.2, 22.0], "longitudinal_sound_speed_km_per_s": 3.53, "transverse_sound_speed_km_per_s": 2.1, "mean_sound_speed_km_per_s": 2.32, "debye_temperature_K": 267, "minimum_lattice_thermal_conductivity_W_per_m_K": 0.64}, "measured": ["Measured: density 2.27 g/cm³ (hexagonal).", "Measured: density 2.277 g/cm³.", "Measured: density 2.278 g/cm³ (hexagonal)."], "ground_state": {"method": "r²SCAN", "program": "dft", "energy_above_hull_meV_per_atom": 27, "magnetic_order": "none"}, "notes_on_the_results": {"notes": ["The remaining notes are on the crystal's structure and ground state.", "The crystal's relaxation moved far from the starting structure."]}, "run_times": {"this_property": ["r²SCAN relaxation in a fixed cell for the elastic constants, 5 runs (30 atoms, 36 k-points): from 14 s (4 steps) to 53 s (7 steps) on 16 vCPUs, summing to 2.8 min."]}}